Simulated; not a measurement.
{"formula": "LuAgPb", "space_group": "P-62m", "property": "Bader charges", "method": {"name": "r²SCAN, with Bader's analysis of the density", "program": "our DFT code", "known_error": "In our tests on over 100 crystals, our DFT code's and VASP's mean charges of an element differed by 0.01 e in the median, and by about 0.3 e at most, in perchlorates, where our DFT code's match a calculation with all the electrons."}, "notes": ["Sites are numbered by element in the order of the structure's list, and are given only where an element's atoms differ by 0.05 e or more.", "A Bader charge is not an oxidation state: in a salt it's usually smaller, and in an alloy it also counts how the atoms share the space.", "Our own script averages the atoms' charges, and gives any maximum of the density on a bond between two like atoms of a non-metal or metalloid to those atoms.", "Electrons between the atoms, as in an electride, count as an atom's unless the density has a maximum there.", "The values leave out spin–orbit coupling.", "The remaining notes are on the crystal's structure and ground state.", "A real form can lie above another if it is made at high pressure or temperature. DFT can also misrank two forms, as r²SCAN puts rutile above anatase, and hcp Co above bcc."], "caution": "The crystal's structure or ground state is in some doubt; see the notes after the results.", "values": {"mean_charges_e": {"Lu": 1.58, "Ag": -0.45, "Pb": -1.13}, "charges_of_unlike_sites_e": {"Pb1": -0.71, "Pb2": -1.33}, "mean_basin_volumes_Å3": {"Lu": 17.3, "Ag": 22.4, "Pb": 31.0}}, "structure": {"cell": {"a": 7.399, "c": 4.48}, "sites": [["Lu", "3f", 0.43, 0, 0], ["Ag", "3g", 0.7536, 0, 0.5], ["Pb", "1a", 0, 0, 0], ["Pb", "2d", "1/3", "2/3", 0.5]], "relaxed_in": "r²SCAN", "starting_structure": "a calculated one from the Materials Project"}, "ground_state": {"method": "r²SCAN", "program": "our DFT code", "energy_above_hull_meV_per_atom": 20, "magnetic_order": "none"}, "notes_on_the_results": {"notes": ["The remaining notes are on the crystal's structure and ground state.", "The crystal lies 20 meV per atom above another structure of this formula, one built by analogy with a form of HoAgPb, in space group P6_3mc."]}, "run_times": {"this_property": ["Our DFT code, r²SCAN single point with Bader charges (9 atoms, 539 k-points): 41 s on 4 vCPUs (AMD EPYC)."]}}